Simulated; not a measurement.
{"material": "amorphous Si₇₂Y₂₈ oxynitride with 10% N", "nominal_atomic_percent": {"N": 6.39, "O": 57.53, "Si": 25.98, "Y": 10.1}, "how_its_cells_were_made": "The learned potential PET-MAD-S 1.6 cooled 6 melts of about 99 atoms (starting temperature 3900 to 4400 K) at 86 to 97 K/ps, with its pressure corrected to DFT's, to 45% of their starting temperature, and then to 300 K in a few ps. VASP, in r²SCAN+rVV10 without spin, then relaxed each glass's atoms and volume at 0 K. Springs kept the hot anions from pairing. So fast a quench leaves more disorder than a real glass has, and the composition may really crystallise or unmix.", "cells": 6, "density": {"method": "The volume that VASP's r²SCAN+rVV10 gave after the learned potential's quench.", "known_error": "It was 4% from the measured density (root mean square) in 45 oxide glasses and dense films.", "g_per_cm3": 3.34}, "thermal_conductivity": {"method": "Calculated by the harmonic theory of Allen and Feldman, in r²SCAN+rVV10 without spin, by our plane-wave PAW DFT code. That relaxed each cell's atoms again at its volume, to 0.003 eV/Å, and found its force constants by perturbation theory, at 500 eV and Γ. They were interpolated to 4×4×4 wavevectors, with the long-ranged forces of the Born charges. A mode's diffusivity sums its couplings to the others by the heat flux, and we gave that sum's delta function a Gaussian's standard deviation of 1.4 meV, which is four spacings of the lower half of the modes. The modes have Bose–Einstein statistics, and the structure is frozen at every temperature. Anharmonicity, the long free paths of sound waves, any electrons' heat and a film's interfaces are left out.", "known_error": "It usually reads low, and it failed its check on films. For about 55 bulk oxide glasses at room temperature, it gave a median 0.8 of the measured value, and 0.65 to 1.1 for eight in ten. About a quarter of those were measured as diffusivities, which we multiplied by our own heat capacities. For 19 oxide and nitride films the median was 0.8 too, but that range was 0.5 to 1.6, and it predicted the changes between one laboratory's films no better than assuming none. In–Zn and In–Ga–Zn oxides read 0.45 to 0.75, and no oxide of Hf or Zr could be checked. Other temperatures are nearly unchecked, and the cold values can be much lower still, as Si₃N₄'s was at 100 K.", "numerical_tests": "In tests on three to fourteen oxide cells each, other k-points, a higher cutoff or HSE06 moved the value at 300 K by under 2%. Twice the atoms moved Al₂O₃'s by 2%, and SiO₂'s by −1 ± 8%. VASP's force constants, with our own sum, agreed within 3% in two cells.", "cautions": ["Some of these results are doubtful; see the notes after them."], "at_300_k_w_per_m_k": 0.802, "its_standard_error_over_the_cells": 0.01, "by_cell_at_300_k_w_per_m_k": {"1": 0.776, "2": 0.845, "3": 0.782, "4": 0.839, "5": 0.768, "6": 0.802}, "thermal_diffusivity_at_300_k_mm2_per_s": 0.399, "by_temperature_w_per_m_k": {"100 K": 0.406, "150 K": 0.559, "200 K": 0.666, "250 K": 0.744, "300 K": 0.802, "400 K": 0.882, "500 K": 0.932, "600 K": 0.964}, "notes_on_the_results": {"cautions": ["In cell 3, some interpolated modes away from Γ are imaginary, and are left out.", "In cell 3, halving or doubling the Gaussian changes the value at 100 K by 10%."]}}, "minimum_thermal_conductivity": {"method": "Cahill and Pohl's formula, for comparison, with the speeds of sound from Voigt's averages of VASP's r²SCAN+rVV10 elastic constants. For those a learned potential proposed how the ions follow a strain.", "known_error": "For about 75 oxides and nitrides, the value at 300 K was a median 1.0 times the measured one, and 0.7 to 1.6 for eight in ten. Such cells' Young's moduli average about a fifth under the measured ones, so the speeds are probably a tenth low.", "longitudinal_and_transverse_speeds_km_per_s": [5.82, 3.29], "at_300_k_w_per_m_k": 1.1, "at_high_temperature_w_per_m_k": 1.2}, "thermodynamics": {"method": "Our harmonic sums over the same r²SCAN+rVV10 modes of our DFT code, at constant volume.", "known_error": "They weren't checked against measurements. They leave out anharmonicity, expansion, the glass transition and the configurational entropy.", "heat_capacity_j_per_g_k": {"100 K": 0.224, "150 K": 0.348, "200 K": 0.45, "250 K": 0.533, "300 K": 0.602, "400 K": 0.702, "500 K": 0.769, "600 K": 0.813}, "vibrational_entropy_at_300_k_j_per_k_and_mole_of_atoms": 15.4, "zero_point_energy_mev_per_atom": 94.1}, "vibrations": {"method": "Our sums over the same harmonic r²SCAN+rVV10 modes and Allen–Feldman diffusivities of our DFT code, with the cells pooled. A participation ratio is 1 where all atoms share a mode's energy equally.", "known_error": "They weren't checked against measurements. In four cells of various glasses, VASP's wavenumbers agreed within about 5 cm⁻¹ (root mean square). So small a cell describes the lowest band poorly, and overstates a localised mode's participation ratio.", "columns": ["per cent of the modes", "their mean diffusivity in mm²/s", "per cent of the conductivity at 300 K", "their mean participation ratio at Γ", "per cent of the infrared intensity at Γ, by the Born charges of every cell"], "by_wavenumber_per_cm": {"0 to 100": [5.9, 0.78, 18.1, 0.25, 0.7], "100 to 200": [14.6, 0.543, 29.9, 0.35, 2.8], "200 to 300": [13.3, 0.394, 18.3, 0.44, 4.2], "300 to 400": [12.6, 0.341, 13.5, 0.44, 6.3], "400 to 500": [12.0, 0.305, 9.9, 0.43, 10.7], "500 to 600": [7.8, 0.229, 4.2, 0.35, 4.9], "600 to 700": [4.9, 0.187, 1.7, 0.27, 4.0], "700 to 800": [5.4, 0.17, 1.4, 0.23, 6.1], "800 to 900": [5.1, 0.115, 0.7, 0.13, 11.8], "900 to 1000": [6.9, 0.149, 0.9, 0.15, 22.7], "1000 to 1100": [7.4, 0.218, 1.1, 0.18, 16.5], "1100 to 1200": [3.5, 0.251, 0.4, 0.11, 8.0], "1200 to 1300": [0.6, 0.145, 0.0, 0.03, 1.2], "1300 to 1400": [0.1, 0.017, 0.0, 0.02, 0.3]}}, "dielectric_response": {"method": "Perturbation theory in r²SCAN+rVV10 by our DFT code, on a shifted 2×2×2 mesh, with the ions' part from the harmonic modes at Γ. One soft mode can dominate that part in a cell, so these are medians over every cell.", "known_error": "These weren't themselves checked against measurements. In 356 oxide cells both constants were a median 2% above those of a method in VASP, whose static constant erred by about 25% against measured oxides. That one was 1.6 to 1.8 times too high for five of nine films with much La or Zr, and only 0.4 to 0.6 of the four highest measured constants, those of Nb₂O₅, SrTa₂O₆, LaLuO₃ and a bismuth borate.", "electronic_dielectric_constant": 2.89, "static_dielectric_constant": 8.63, "mean_born_charges_e": {"N": -2.17, "O": -1.87, "Si": 3.25, "Y": 3.65}}, "run_times": ["r²SCAN+rVV10 relaxation, perturbation theory with a field and Allen–Feldman sums in our DFT code, 6 runs (97 to 102 atoms): 360 to 473 s each on 16 vCPUs (AMD EPYC)."]}